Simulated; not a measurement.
{"formula": "YbFe4Al8", "space_group": "I4/mmm", "property": "optical response and colour of a metal", "method": {"name": "r²SCAN", "program": "dft", "known_error": "In our tests on 21 metals, its reflectance near 633 nm missed the measured one by 4 percentage points in the median, but by 19 to 28 in copper, TiN and AuAl₂, and in an earlier test by 38 in VN."}, "notes": ["The spectrum is that of independent particles, without local fields or spin–orbit coupling. The free electrons' damping isn't calculated, but taken as 0.1 eV. The transitions between bands are smeared by 0.1 eV, and their lifetimes, which would smooth peaks and dips, are left out.", "A reflectance is a flat surface's at normal incidence, and the colour is that of its mirror reflection in daylight. They and ε are means over polarisations. The film is free-standing and has that mean ε, and the sunlight is AM1.5G. The sphere is far smaller than the wavelength, and a value for a range is a mean over photon energy.", "These are the figures of the magnetic order that is given, and can change much with that order. The plasma energy and colour can be far off if the moments are false. Correlation, which makes the electrons of a narrow f band heavier, is left out, so the real plasma energies are probably lower. r²SCAN misplaces the f levels of Yb, so the transitions from or to them are unreliable.", "The lowest plasmon is taken as the first energy at which ε₁ rises through zero with an ε₂ under 2, or under 5 if that zero is sharp. The strongest peak of energy loss can lie far higher. Over 8 eV ε₁ often grazes zero, so the plasmon can be many eV wide, and another zero could have counted. Its energy hasn't been tested against measurement.", "The remaining notes are on the crystal's structure and ground state.", "r²SCAN binds trivalent Yb too weakly, by about 0.6 eV for each Yb atom beyond its usual error, and divalent YbCl₂ by 0.4, in our tests against measurement. It also puts Yb's filled 4f levels too high, which narrows the gap of a compound of divalent Yb or closes it.", "r²SCAN can give a metal moments that are too large, or that the real one lacks, and can choose the wrong order."], "structure": {"cell": {"a": 8.706, "c": 4.998}, "sites": [["Yb", "2a", 0, 0, 0], ["Fe", "8f", 0.25, 0.25, 0.25], ["Al", "8i", 0.3394, 0, 0], ["Al", "8j", 0.277, 0.5, 0]], "relaxed_in": "r²SCAN", "starting_structure": "a calculated one from the Materials Project"}, "values": {"unscreened_plasma_energy_of_free_electrons_eV": 3.69, "least_unscreened_plasma_energy_over_polarisations_eV": 2.96, "polarisation_of_plasmon_and_onset": "across c", "lowest_plasmon_eV": 17.4, "interband_onset_eV": null, "reflectance_percent": {"450 nm": 47, "550 nm": 47, "633 nm": 49, "650 nm": 49}, "permittivity_at_633_nm": {"ε1": 1.2, "ε2": 15}, "interband_ε2": {"0.5 eV": 73, "0.75 eV": 38, "1 eV": 32, "1.25 eV": 29, "1.5 eV": 23, "2 eV": 15, "3 eV": 16, "5 eV": 12}, "colour_CIELAB": {"L*": 74, "a*": 1, "b*": 0, "C*": 1}, "sunlight_absorbed_by_an_opaque_piece_percent": 43, "daylight_through_a_10_nm_film_percent": 29, "width_of_hyperbolic_range_eV": 0.0, "absorption_of_a_small_sphere_in_water_um2_per_um3": {"400 to 700 nm": 15, "700 to 1350 nm": 5.7}, "mean_interband_ε2_from_800_to_2500_nm": 35}, "ground_state": {"method": "r²SCAN", "program": "dft", "energy_above_hull_meV_per_atom": 0, "magnetic_order": "ferromagnetic"}, "notes_on_the_results": {"notes": ["The free electrons' plasma energy is 3.69 eV (4.0 across c and 3.0 along c). The plasmon is given for light polarised across c, where the crystal conducts best. That polarisation's ε₁ first rises through zero at 2.04 eV, but with an ε₂ of 15 that is too damped to count as a plasmon. The lowest zero that is sharp, or has little loss, is the plasmon at 17.40 eV.", "For light polarised across c, the ε₂ of the transitions between bands is already over 1 at 0.3 eV, the lowest energy that is looked at, so no onset is given. A clear window, in which it stays under 1 just above the plasmon, is looked for only where the plasmon lies under 5 eV.", "At 633 nm, by axis, ε is −0.97 + 15i across c and 5.4 + 16i along c. Depending on the polarisation, it reflects 50% across c and 46% along c, a contrast of 4 points.", "The absorption of a small sphere of it in water has no strong, clear peak between 0.5 and 5 eV, but rises to 45 μm² per μm³ by 5 eV. The sphere's plasmon needs ε₁ near −3.5 and a small ε₂.", "From 0.72 eV to 2.04 eV, ε₁ is negative for one polarisation and positive for another, and that is the widest of several such stretches. But to count as hyperbolic it has to be larger in size than ε₂ in both, and no such range is 0.05 eV wide. Within that stretch it comes nearest at 1.79 eV, where ε is −4.4 + 15i across c and 4.7 + 17i along c.", "The remaining notes are on the crystal's structure and ground state.", "Spin–orbit coupling takes the ground state's density of states at the Fermi level from 0.54 to 0.68 per eV per atom."]}, "run_times": {"this_property": ["r²SCAN single point with independent-particle optics (13 atoms, 640 k-points, 84 empty bands, spin-polarised): 16 min on 16 vCPUs (AMD EPYC)."]}}